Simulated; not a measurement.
{"formula": "Mg2CdZnO4", "space_group": "I-42m", "property": "point defect", "of": {"defect": "Cd on Zn's site"}, "method": {"name": "HSE06 supercell at one k-point, with the atoms held where r²SCAN left them after a search in PBEsol, and corrected for its size", "program": "VASP 6.6.1, with our DFT code for the band gap and the permittivities, and pydefect 0.10.1 for the correction"}, "notes": ["Charges from +2 to −2 were calculated, in a supercell of 80 atoms whose images lie 10.4 Å apart. There, at one mean-value k-point, away from Γ, VASP relaxed 15 defect structures with PBEsol, and then, with r²SCAN, the best at each charge that the defect held. A relaxation stops, often at its first step in the second functional, once it is predicted to gain under 4 meV more in the first or 8 meV in the second, and that gain is counted. One that runs out of steps may have up to 50 meV left. The size correction (after Kumagai and Oba) uses a static permittivity of 7.2 to 7.5 by axis.", "An electron that might trap itself beside it wasn't sought. Only the nearest neighbours are listed, so longer bonds may be left out.", "The remaining notes are on the crystal's structure and ground state.", "The gap of an oxide of Zn, Cd, In or tetravalent Sn in r²SCAN is often half the real one."], "caution": "Some of these results are doubtful; see the notes after them.", "structure": {"cell": {"a": 4.707, "c": 9.241}, "sites": [["Mg", "4d", 0, 0.5, 0.25], ["Cd", "2a", 0, 0, 0], ["Zn", "2b", 0, 0, 0.5], ["O", "8i", 0.2304, 0.2304, 0.3649]], "relaxed_in": "r²SCAN", "starting_structure": "a calculated one from the Alexandria database"}, "values": {"host_band_gap_eV": 2.99, "stable_charges": [0], "further_charges_may_be_stable": true, "transition_levels": []}, "ground_state": {"method": "r²SCAN", "program": "our DFT code", "energy_above_hull_meV_per_atom": 99, "magnetic_order": "none"}, "notes_on_the_results": {"notes": ["VASP then ran HSE06 on two of the defect's structures and on the perfect cell, with the atoms held. Those are the states that were stable in r²SCAN or might become so, and the hybrid hasn't tested any other charge. The valence-band top is the perfect cell's highest level, moved by r²SCAN's step from its k-point to the true top, and the gap of 3.0 eV is HSE06's by our DFT code.", "The study in r²SCAN has these doubts. At a charge of +1 no opposite charge draws the hole, and the perfect crystal may trap one about as deeply, as it did in about half of our other such cases. So that charge's energy and levels aren't settled. Whether a charge more positive than 0 is stable isn't known, since that turns on an energy that this method can't give. The hybrid ran only on its structures, so a level beside a charge of +1 isn't settled here either.", "The defect is neutral at every Fermi level, with no level found in the gap. No positive state was found to be stable in the gap (though the crossing (+1/0) lies only 0.20 eV inside the valence band). No negative state was found to be stable in the gap.", "Counting from the valence-band top, the study from r²SCAN's energies, in the same gap, has (+1/0) at 0.10 eV. That study's energy at a charge of +1 isn't plain r²SCAN's, whose self-interaction tends to spread a carrier. The trapped hole's energy is taken from its orbital, as calculated in the same structure without that carrier. Not all of that study's levels are settled.", "At a charge of 0, it has 4 O at 2.17 Å, where Zn had 4 O at 1.98 Å.", "HSE06 often makes so wide a gap too narrow, by a few tenths of an eV or, in the widest, by over 2 eV, so levels may lie further from one edge or both than is given, and one just inside the true gap may be missed."], "on_the_method": {"known_error": "This sort of defect wasn't checked systematically, but donors' levels deeper than 0.1 eV were 0.3 eV from measured ones on average, and anion vacancies' 0.5 eV."}}, "run_times": {"this_property": ["Our DFT code, r²SCAN single point (8 atoms, 5×5×5 k-mesh): 4 s on 4 vCPUs (AMD EPYC 9R45).", "Our DFT code, HSE06 single point with band energies (8 atoms, 5×5×5 k-mesh, bands at 1 k-point): 26 s on 16 vCPUs (Intel Xeon).", "Our DFT code, r²SCAN single point with band energies (8 atoms, 6×6×6 k-mesh, bands at 4 k-points): 7 s on 4 vCPUs (Intel Xeon).", "Our DFT code, r²SCAN DFPT Γ-point phonons, permittivity and Born charges with their ground state (8 atoms, 128 k-points, further k-points of its own for the field's response): 39 s on 4 vCPUs (AMD EPYC).", "pydefect, finite-size charge corrections, 16 runs: 2 to 3 s each on 4 vCPUs (AMD EPYC), summing to 37 s.", "Its runs, timed or not, include those on the perfect crystal, and the semilocal search for the defect's structures."]}}